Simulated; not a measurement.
{"formula": "SrSc2O4", "space_group": "Pnma", "property": "point defect", "of": {"defect": "Mg on Sc's site", "site": ["Sc", "4c", 0.0697, 0.25, 0.39]}, "method": {"name": "HSE06 supercell at one k-point, with the atoms held where r²SCAN left them after a search in PBEsol, and corrected for its size", "program": "VASP 6.6.1, with our DFT code for the band gap and the permittivities, and pydefect 0.10.1 for the correction", "known_error": "Only two deep acceptors' levels were checked, which were 0.06 and 0.13 eV deeper than measured; it binds localised holes less deeply than our study in r²SCAN, by up to 2 eV in the widest gaps."}, "notes": ["This Mg has no valence electron left to give once the defect's charge is −1, so at +1 the further holes are on the host's atoms. Only the nearest neighbours are listed, so longer bonds may be left out.", "The remaining notes are on the crystal's structure and ground state.", "The gap in r²SCAN is typically 20 to 30% too narrow, by our tests."], "caution": "Some of these results are doubtful; see the notes after them.", "structure": {"cell": {"a": 9.696, "b": 3.186, "c": 11.295}, "sites": [["Sr", "4c", 0.2447, 0.25, 0.1537], ["Sc", "4c", 0.0697, 0.25, 0.39], ["Sc", "4c", 0.0787, 0.25, 0.8939], ["O", "4c", 0.0745, 0.25, 0.5737], ["O", "4c", 0.2925, 0.25, 0.8403], ["O", "4c", 0.3835, 0.25, 0.5205], ["O", "4c", 0.4782, 0.25, 0.2834]], "relaxed_in": "r²SCAN", "starting_structure": "a calculated one from the Alexandria database"}, "values": {"host_band_gap_eV": 5.15, "stable_charges": null, "transition_levels": [{"charges": "+1/-1", "above_valence_band_eV": null, "below_conduction_band_eV": null}]}, "ground_state": {"method": "r²SCAN", "program": "our DFT code", "energy_above_hull_meV_per_atom": 0, "magnetic_order": "none"}, "notes_on_the_results": {"notes": ["Charges from +1 to −1 were calculated, in a supercell of 84 atoms whose images lie 9.6 Å apart. There, at one mean-value k-point, away from Γ, VASP relaxed ten defect structures with PBEsol, and then, with r²SCAN, the best at each charge that the defect held. A relaxation stops, often at its first step in the second functional, once it is predicted to gain under 4 meV more in the first or 8 meV in the second, and that gain is counted. One that runs out of steps may have up to 50 meV left. The size correction (after Kumagai and Oba) uses a static permittivity of 16 to 21 by axis. Of two sites it is on the one that is lowest at a charge of −1, by 0.17 eV in PBEsol. Its other charges were started only there, and on another site its levels may differ.", "VASP then ran HSE06 on three of the defect's structures and on the perfect cell, with the atoms held. Those are the states that were stable in r²SCAN or might become so, and the hybrid hasn't tested any other charge. The valence-band top is the perfect cell's highest level, moved by r²SCAN's step from its k-point to the true top, and the gap of 5.2 eV is HSE06's by our DFT code.", "As the Fermi level rises through the gap, the defect's charge seems to go from +1 to −1. (+1/−1) isn't settled: at a charge of 0, the study in r²SCAN, with self-interaction taken out, traps its hole, and the hybrid binds it less than that study does, and by under 0.6 eV if at all, on a structure from that study. Whatever that state's energy, the charges +1 and −1 cross 0.72 eV above the valence-band top and 4.43 eV below the conduction-band bottom, so the acceptor level is at least that deep. The charge of +1 may not be stable at all, since the state at a charge of 0 may lie lower.", "Counting from the valence-band top, the study from r²SCAN's energies, in the same gap, has (+1/0) unsettled at 0.30 eV; (0/−1) at 0.92 eV. That study's energy at a charge of 0 isn't plain r²SCAN's, whose self-interaction tends to spread a carrier. The trapped hole's energy is taken from its orbital, as calculated in the same structure without that carrier.", "At a charge of −1, it has 6 O at 2.08 to 2.20 Å, where Sc had 6 O at 2.08 to 2.16 Å. At a charge of +1, it has 6 O at 1.98 to 2.21 Å, where Sc had 6 O at 2.08 to 2.16 Å, and lies 0.3 Å off the site, and two O have formed a bond of 1.54 Å.", "At a charge of +1, HSE06 leaves a force of 0.8 eV/Å, net of any in the perfect cell, on an atom, so that state might gain up to some tenths of an eV by relaxing. With self-interaction taken out, the study in r²SCAN traps a hole 0.92 eV from the valence-band top, at a charge of 0. Methods can differ by half an eV or more on such a carrier, even on one structure.", "These further numbers aren't settled. A state at a charge of 0 isn't counted, since a carrier is bound less than in r²SCAN with its self-interaction taken out. If it is counted, then by HSE06's own states, at +1, 0 and −1, the metastable (0/−1) lies 0.59 eV above the valence-band top.", "HSE06 often makes so wide a gap too narrow, by a few tenths of an eV or, in the widest, by over 2 eV, so levels may lie further from one edge or both than is given, and one just inside the true gap may be missed.", "The remaining notes are on the crystal's structure and ground state.", "Only estimates put some other structures of this formula higher, so one may still be lower. They rest partly on a stored DFT result in ABINIT's r²SCAN, shifted by a fit to the scale of our DFT code's r²SCAN, and partly on a structure that a learned potential relaxed, and DFT didn't."]}, "run_times": {"this_property": ["Our DFT code, r²SCAN single point (28 atoms, 24 k-points): 12 s on 4 vCPUs (AMD EPYC).", "Our DFT code, HSE06 single point with band energies (28 atoms, 24 k-points, bands at 1 k-point): 1.9 min on 16 vCPUs (AMD EPYC).", "Our DFT code, r²SCAN single point with band energies (28 atoms, 81 k-points, bands at 4 k-points): 7 s on 16 vCPUs (AMD EPYC).", "Our DFT code, r²SCAN DFPT Γ-point phonons, permittivity and Born charges with their ground state (28 atoms, 24 k-points, further k-points of its own for the field's response): 60 s on 16 vCPUs (AMD EPYC).", "pydefect, finite-size charge corrections, 19 runs: 2 to 5 s each on 4 vCPUs (AMD EPYC), summing to 56 s.", "Its runs, timed or not, include those on the perfect crystal, and the semilocal search for the defect's structures."]}}